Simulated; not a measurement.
{"material": "amorphous SiO₂/largely crystalline HfO₂ with an oxide layer of 75% Y and 25% Mg", "family": "dipole layers between amorphous silica and largely crystalline hafnia", "design": {"dopant": "Mg", "codopant": "Y", "share": 75}, "added_cations_1e14_per_cm2": {"Mg": 1.81, "Y": 5.44}, "method": "Learned potentials made this structure. NEP89 quenched the two films, and PET-MAD relaxed them, and then, with every mass set to 25 u, melted the middle of the stack at 5000 K, held it at 3200 K for 4.5 ps, cooled it to 1400 K in 9 ps and then to 100 K, and relaxed it. r²SCAN at 500 eV (PAW, Γ point, dipole correction) then relaxed it for up to 12 steps, towards 0.12 eV/Å. Atoms tagged 0 stayed where the potentials put them, and those tagged 2 moved as one body. The undoped stacks' and crystalline oxides' values were calculated beforehand in the DFT code, with the same PAW files. A threshold shift is the vacuum step of a blank, which is the same stack with a layer of HfO₂, less this stack's.", "check_against_measurements": "This method missed its check: for six elements, differences between mean shifts were 0.32 V off, where 0.25 was allowed and predicting no change gives 0.44. That supports a large change's direction, and not its size. The other quantities are unchecked. Measured with Y alone, in other stacks: −0.14 V for 0.1 nm of its oxide, and −0.22 V for 0.7 nm (Zheng et al., IEEE Transactions on Electron Devices, 2022).", "limits": "There is no silicon channel, gate metal or fixed charge, and the layer was put at the interface by hand. The potentials have no explicit long-range electrostatics. PET-MAD's energies favour large dipoles more than r²SCAN's do, so it probably exaggerates differences between layers. The slab's free faces can set its gap. The melt's height is fixed by an assumed volume for each oxide, which the added thickness mostly repeats.", "note": "This is one small glass. Its step scatters from glass to glass by 0.6 to 1.2 V, depending on the layer, so only the mean of many is a prediction. A state's shares are as the DFT code divides it among the atoms, and another division would give other shares.", "zero_of_the_shifts": "The blank only adds HfO₂ to HfO₂, which should shift nothing, yet its vacuum step lies 0.26 ± 0.05 V from that of the stack with no layer, for an unknown cause. So the zero of these shifts is unsure by about that much, and those from the blank were mostly more negative than the measured ones.", "threshold_shift_of_all_cells_V": {"mean": -0.417, "standard_error": 0.074, "cells": 127, "mean_from_the_stack_with_no_layer": -0.151}, "r2SCAN": {"vacuum_step_hafnia_less_silica_eV": -1.989, "slab_gap_eV": 3.585, "highest_filled_state_shares": {"O": 0.95, "Si": 0.04, "Hf": 0.0, "Y": 0.01, "Mg": 0.0}, "lowest_empty_state_shares": {"O": 0.47, "Si": 0.01, "Hf": 0.5, "Y": 0.02, "Mg": 0.0}, "threshold_shift_V": -0.397, "largest_force_left_eV_per_angstrom": 0.113, "dopants": {"Mg": {"effective_coordination_number": 3.9, "oxygen_bond_angstrom": 2.01, "share_of_its_oxygens_on_Si": 0.67, "share_of_its_oxygens_on_Hf": 0.11}, "Y": {"effective_coordination_number": 5.2, "oxygen_bond_angstrom": 2.276, "share_of_its_oxygens_on_Si": 0.41, "share_of_its_oxygens_on_Hf": 0.45}}, "Si_O_Si_bridges": 44, "oxygens_on_one_Si": 9, "O_O_bonds": 0}, "structure_from_the_learned_potentials": {"cell_angstrom": [10.5, 10.5, 29.0], "elements": "O Si Si Si O O O Si O O O Si Si O Si O Si Si Si O Si O O Si O O O Si Si O O O O O Si O O Si O O Si O O O O Si O O Si O O O O Si O Si O O O Si Si O O Si O O O O O O O O Hf O O Hf O O O O Hf O O Hf Hf O Hf O O O Hf O Hf O O O O O Hf O Hf O O O Hf O O Hf O O Hf Hf O O Hf O O O O Hf Hf O O O O Hf O Hf O O Hf O O O Hf O O O Hf O Hf O O Hf O Y Y Mg O Y O Y O Y O O O Mg O O O Y O", "tags": "1110001111100100011011100101100111000101100000110010101100000111001000012121221112122112221111122121211122121111212222112211112222121122222211211111111111111111111", "positions_angstrom": [[3.611, 3.652, 12.42], [4.545, 4.941, 12.451], [6.643, 6.998, 9.17], [1.159, 3.825, 5.999], [6.919, 7.622, 6.015], [6.469, 1.469, 6.236], [10.293, 4.2, 10.021], [0.149, 3.504, 11.483], [8.096, 9.371, 14.883], [7.676, 0.578, 11.157], [4.093, 9.08, 11.231], [8.874, 3.632, 6.325], [10.361, 4.846, 8.5], [2.212, 1.894, 13.783], [3.841, 4.795, 5.803], [1.033, 4.197, 7.586], [7.846, 0.888, 6.914], [6.854, 1.122, 9.851], [3.742, 10.397, 10.235], [4.77, 3.497, 5.404], [6.22, 4.175, 10.249], [9.525, 0.924, 15.082], [2.977, 9.315, 14.825], [8.081, 8.376, 6.899], [1.217, 0.791, 8.236], [3.602, 1.001, 11.673], [1.856, 8.238, 7.417], [1.674, 8.376, 15.227], [0.74, 10.36, 9.459], [8.982, 2.022, 6.618], [10.392, 9.069, 8.868], [4.586, 4.061, 9.845], [6.11, 7.662, 10.547], [5.202, 8.105, 13.186], [2.26, 1.358, 7.133], [3.602, 4.779, 7.402], [3.718, 9.927, 8.626], [9.219, 0.813, 11.589], [2.317, 4.683, 5.211], [6.963, 2.765, 10.048], [2.75, 2.269, 12.291], [7.567, 8.204, 8.458], [1.594, 2.268, 5.984], [10.159, 4.002, 5.373], [4.715, 6.122, 5.481], [6.066, 3.047, 6.287], [4.104, 6.291, 11.618], [5.331, 0.605, 9.948], [0.318, 7.854, 7.892], [0.245, 6.421, 8.666], [9.58, 10.244, 12.757], [8.157, 9.908, 6.357], [0.212, 8.984, 14.827], [4.162, 3.597, 8.344], [10.123, 0.627, 10.295], [4.904, 7.724, 11.629], [7.372, 3.883, 5.763], [3.384, 2.216, 7.945], [7.768, 0.681, 8.499], [3.17, 9.232, 7.25], [5.41, 7.195, 6.491], [0.24, 4.424, 12.813], [7.054, 5.461, 9.651], [9.502, 9.996, 14.375], [5.585, 6.609, 8.006], [2.811, 0.039, 6.357], [2.042, 10.133, 10.364], [9.612, 7.793, 6.771], [8.996, 4.578, 7.647], [4.389, 8.449, 6.559], [5.712, 3.369, 7.859], [1.922, 6.951, 14.515], [4.22, 0.026, 23.361], [0.301, 4.693, 15.759], [5.693, 0.028, 21.976], [3.184, 0.066, 19.633], [2.928, 8.784, 23.733], [8.213, 7.026, 21.781], [9.75, 10.449, 17.961], [4.241, 1.794, 19.825], [0.541, 1.697, 18.216], [8.216, 3.527, 21.783], [7.018, 8.854, 20.092], [4.221, 3.527, 23.363], [6.805, 5.28, 22.267], [9.558, 8.726, 19.843], [0.12, 4.919, 17.679], [5.688, 7.028, 21.974], [0.122, 1.777, 23.784], [0.121, 8.778, 23.786], [5.7, 1.859, 18.424], [7.02, 3.477, 18.167], [8.424, 3.408, 19.614], [7.044, 1.754, 20.141], [4.326, 8.854, 19.942], [2.967, 0.028, 21.775], [5.368, 8.776, 23.789], [1.377, 1.825, 16.38], [9.472, 3.527, 23.364], [1.757, 10.494, 18.255], [1.554, 5.282, 22.262], [1.756, 1.778, 20.07], [9.556, 5.172, 19.569], [2.226, 5.404, 20.104], [1.558, 1.779, 22.26], [0.437, 7.03, 21.971], [7.206, 7.168, 18.182], [6.808, 1.777, 22.269], [9.584, 3.246, 17.787], [9.559, 1.719, 19.813], [5.729, 8.866, 18.345], [8.529, 6.968, 19.661], [5.692, 3.528, 21.977], [9.862, 7.036, 17.789], [1.557, 8.78, 22.259], [0.442, 0.029, 21.97], [0.119, 5.279, 23.786], [5.366, 5.278, 23.789], [5.776, 8.445, 16.355], [2.969, 3.501, 19.677], [9.47, 7.028, 23.363], [8.219, 0.021, 21.783], [6.995, 5.34, 20.066], [7.78, 2.875, 14.7], [1.564, 3.667, 18.281], [8.39, 0.01, 19.61], [2.965, 3.53, 21.779], [9.475, 0.025, 23.363], [8.179, 5.28, 23.737], [8.182, 1.78, 23.738], [0.443, 8.863, 18.288], [2.925, 5.283, 23.733], [6.981, 0.131, 18.076], [4.522, 4.024, 18.575], [6.806, 8.778, 22.267], [2.961, 7.037, 21.777], [0.44, 3.53, 21.971], [2.929, 1.78, 23.732], [4.218, 7.029, 23.362], [5.369, 1.777, 23.789], [3.202, 7.167, 19.764], [4.423, 10.485, 17.994], [8.179, 8.777, 23.74], [6.021, 5.312, 18.127], [6.352, 5.698, 16.169], [3.444, 0.974, 15.713], [4.447, 7.266, 15.06], [4.242, 9.991, 13.076], [6.066, 4.504, 11.88], [7.916, 7.502, 16.036], [4.886, 5.372, 13.965], [6.951, 1.025, 15.333], [5.263, 2.016, 16.526], [0.193, 2.685, 14.707], [9.544, 2.367, 12.032], [5.099, 0.609, 14.334], [1.739, 8.54, 19.926], [0.188, 5.873, 14.173], [1.542, 2.672, 11.266], [1.714, 8.146, 16.852], [8.705, 6.213, 14.519], [7.112, 4.736, 14.254], [4.547, 6.819, 18.336]]}, "structure_after_r2SCAN": {"cell_angstrom": [10.5, 10.5, 29.0], "elements": "O Si Si Si O O O Si O O O Si Si O Si O Si Si Si O Si O O Si O O O Si Si O O O O O Si O O Si O O Si O O O O Si O O Si O O O O Si O Si O O O Si Si O O Si O O O O O O O O Hf O O Hf O O O O Hf O O Hf Hf O Hf O O O Hf O Hf O O O O O Hf O Hf O O O Hf O O Hf O O Hf Hf O O Hf O O O O Hf Hf O O O O Hf O Hf O O Hf O O O Hf O O O Hf O Hf O O Hf O Y Y Mg O Y O Y O Y O O O Mg O O O Y O", "tags": "1110001111100100011011100101100111000101100000110010101100000111001000012121221112122112221111122121211122121111212222112211112222121122222211211111111111111111111", "positions_angstrom": [[3.556, 3.716, 12.295], [4.447, 5.02, 12.357], [6.654, 6.994, 9.154], [1.159, 3.825, 5.999], [6.919, 7.622, 6.015], [6.469, 1.469, 6.236], [10.156, 4.217, 9.964], [0.189, 3.596, 11.351], [8.155, 9.758, 14.667], [7.788, 0.643, 11.21], [4.101, 9.131, 11.236], [8.874, 3.632, 6.325], [10.361, 4.846, 8.5], [2.085, 1.944, 13.47], [3.841, 4.795, 5.803], [1.033, 4.197, 7.586], [7.846, 0.888, 6.914], [6.908, 1.108, 9.88], [3.755, 10.411, 10.202], [4.77, 3.497, 5.404], [6.213, 4.185, 10.217], [9.475, 1.328, 14.931], [3.021, 9.552, 14.785], [8.081, 8.376, 6.899], [1.217, 0.791, 8.236], [3.597, 1.13, 11.418], [1.856, 8.238, 7.417], [1.74, 8.65, 15.224], [0.758, 10.346, 9.447], [8.982, 2.022, 6.618], [10.392, 9.069, 8.868], [4.582, 4.078, 9.832], [6.115, 7.66, 10.527], [5.247, 8.122, 13.127], [2.26, 1.358, 7.133], [3.602, 4.779, 7.402], [3.718, 9.927, 8.626], [9.348, 0.887, 11.58], [2.317, 4.683, 5.211], [6.945, 2.763, 10.093], [2.712, 2.344, 12.046], [7.567, 8.204, 8.458], [1.594, 2.268, 5.984], [10.159, 4.002, 5.373], [4.715, 6.122, 5.481], [6.066, 3.047, 6.287], [4.029, 6.371, 11.518], [5.432, 0.503, 9.951], [0.318, 7.854, 7.892], [0.245, 6.421, 8.666], [9.881, 10.388, 12.763], [8.157, 9.908, 6.357], [0.284, 9.481, 15.241], [4.162, 3.597, 8.344], [10.167, 0.692, 10.247], [4.897, 7.762, 11.58], [7.372, 3.883, 5.763], [3.384, 2.216, 7.945], [7.768, 0.681, 8.499], [3.17, 9.232, 7.25], [5.41, 7.195, 6.491], [0.29, 4.638, 12.575], [7.072, 5.458, 9.63], [9.614, 10.363, 14.375], [5.585, 6.609, 8.006], [2.811, 0.039, 6.357], [2.038, 10.067, 10.353], [9.612, 7.793, 6.771], [8.996, 4.578, 7.647], [4.389, 8.449, 6.559], [5.712, 3.369, 7.859], [1.73, 7.331, 14.336], [4.11, 0.585, 22.768], [0.167, 5.19, 15.361], [5.583, 0.586, 21.383], [3.064, 0.548, 19.044], [2.818, 9.343, 23.14], [8.103, 7.584, 21.188], [9.663, 11.046, 17.498], [4.112, 2.29, 19.279], [0.472, 2.219, 17.695], [8.106, 4.085, 21.19], [6.902, 9.473, 19.516], [4.111, 4.086, 22.77], [6.695, 5.838, 21.674], [9.446, 9.284, 19.284], [0.134, 5.476, 17.246], [5.578, 7.587, 21.381], [0.012, 2.335, 23.191], [0.011, 9.337, 23.193], [5.582, 2.461, 17.884], [6.992, 4.021, 17.606], [8.375, 3.939, 19.068], [6.939, 2.303, 19.557], [4.167, 9.282, 19.224], [2.857, 0.587, 21.182], [5.258, 9.334, 23.196], [1.336, 2.401, 15.927], [9.363, 4.085, 22.771], [1.704, 10.958, 17.583], [1.444, 5.84, 21.669], [1.655, 2.284, 19.475], [9.486, 5.719, 19.061], [2.066, 5.96, 19.471], [1.448, 2.338, 21.667], [0.327, 7.589, 21.378], [7.091, 7.675, 17.728], [6.698, 2.336, 21.676], [9.578, 3.789, 17.324], [9.47, 2.269, 19.341], [5.682, 9.454, 17.776], [8.471, 7.498, 19.126], [5.583, 4.087, 21.384], [9.748, 7.579, 17.271], [1.447, 9.338, 21.666], [0.332, 0.588, 21.377], [0.009, 5.837, 23.193], [5.256, 5.837, 23.196], [5.777, 8.89, 15.881], [2.897, 4.012, 19.129], [9.36, 7.586, 22.77], [8.109, 0.58, 21.19], [6.929, 5.859, 19.542], [7.922, 3.283, 14.364], [1.573, 4.186, 17.706], [8.28, 0.597, 19.056], [2.855, 4.088, 21.186], [9.365, 0.584, 22.77], [8.069, 5.838, 23.144], [8.072, 2.338, 23.145], [0.285, 9.412, 17.759], [2.815, 5.842, 23.14], [6.918, 0.71, 17.452], [4.514, 4.471, 18.106], [6.696, 9.336, 21.674], [2.851, 7.596, 21.184], [0.33, 4.088, 21.378], [2.819, 2.339, 23.139], [4.108, 7.588, 22.769], [5.259, 2.336, 23.196], [2.918, 7.72, 18.924], [4.371, 11.066, 17.45], [8.069, 9.336, 23.146], [5.966, 5.814, 17.701], [6.335, 6.161, 15.747], [3.376, 1.42, 15.333], [4.454, 7.357, 15.035], [4.312, 10.016, 13.054], [6.001, 4.604, 11.828], [7.881, 7.855, 15.582], [4.726, 5.452, 13.872], [6.946, 1.424, 14.982], [5.201, 2.607, 15.985], [-0.044, 3.148, 14.385], [9.676, 2.448, 12.028], [5.091, 0.902, 14.038], [1.584, 9.213, 19.437], [0.1, 6.253, 13.744], [1.569, 2.826, 10.985], [1.901, 8.228, 16.88], [8.632, 6.599, 14.008], [7.078, 5.072, 13.912], [4.381, 7.184, 17.63]]}, "run_times": ["melt and quench of 2 cells with the learned potential PET-MAD, 64 runs (163 atoms): 2,088 to 6,359 s each on 4 vCPUs (AMD EPYC, Intel Xeon).", "r²SCAN relaxation, 127 runs (163 atoms): 118 to 863 s each on 16 vCPUs (AMD EPYC, Intel Xeon).", "HSE06 single point, 4 runs (163 atoms): 732 to 803 s each on 16 vCPUs (AMD EPYC, Intel Xeon)."]}